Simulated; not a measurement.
{"material": "amorphous Zr₅₀Ti₃₀Bi₂₀ oxide", "nominal_atomic_percent": {"Bi": 6.9, "O": 65.52, "Ti": 10.34, "Zr": 17.24}, "how_its_cells_were_made": "The learned potential PET-MAD-S 1.6 cooled 6 melts of about 98 atoms (starting temperature 3500 to 4300 K) at 78 to 95 K/ps, with its pressure corrected to DFT's, to 45% of their starting temperature, and then to 300 K in a few ps. VASP, in r²SCAN+rVV10 without spin, then relaxed each glass's atoms and volume at 0 K. Springs kept the hot anions from pairing. So fast a quench leaves more disorder than a real glass has, and the composition may really crystallise or unmix.", "cells": 6, "density": {"method": "The volume that VASP's r²SCAN+rVV10 gave after the learned potential's quench.", "known_error": "It was 4% from the measured density (root mean square) in 45 oxide glasses and dense films.", "g_per_cm3": 5.85}, "thermal_conductivity": {"method": "Calculated by the harmonic theory of Allen and Feldman, in r²SCAN+rVV10 without spin, by our plane-wave PAW DFT code. That relaxed each cell's atoms again at its volume, to 0.003 eV/Å, and found its force constants by perturbation theory, at 500 eV and Γ. They were interpolated to 4×4×4 wavevectors, with the long-ranged forces of the Born charges. A mode's diffusivity sums its couplings to the others by the heat flux, and we gave that sum's delta function a Gaussian's standard deviation of 1.1 to 1.2 meV, which is four spacings of the lower half of the modes. The modes have Bose–Einstein statistics, and the structure is frozen at every temperature. Anharmonicity, the long free paths of sound waves, any electrons' heat and a film's interfaces are left out.", "known_error": "It usually reads low, and it failed its check on films. For about 55 bulk oxide glasses at room temperature, it gave a median 0.8 of the measured value, and 0.65 to 1.1 for eight in ten. About a quarter of those were measured as diffusivities, which we multiplied by our own heat capacities. For 19 oxide and nitride films the median was 0.8 too, but that range was 0.5 to 1.6, and it predicted the changes between one laboratory's films no better than assuming none. In–Zn and In–Ga–Zn oxides read 0.45 to 0.75, and no oxide of Hf or Zr could be checked. Other temperatures are nearly unchecked, and the cold values can be much lower still, as Si₃N₄'s was at 100 K.", "numerical_tests": "In tests on three to fourteen oxide cells each, other k-points, a higher cutoff or HSE06 moved the value at 300 K by under 2%. Twice the atoms moved Al₂O₃'s by 2%, and SiO₂'s by −1 ± 8%. VASP's force constants, with our own sum, agreed within 3% in two cells.", "cautions": ["Some of these results are doubtful; see the notes after them."], "at_300_k_w_per_m_k": 0.894, "its_standard_error_over_the_cells": 0.02, "by_cell_at_300_k_w_per_m_k": {"1": 0.951, "2": 0.796, "3": 0.907, "4": 0.876, "5": 0.887, "6": 0.948}, "thermal_diffusivity_at_300_k_mm2_per_s": 0.364, "by_temperature_w_per_m_k": {"100 K": 0.412, "150 K": 0.596, "200 K": 0.731, "250 K": 0.826, "300 K": 0.894, "400 K": 0.978, "500 K": 1.02, "600 K": 1.05}, "notes_on_the_results": {"cautions": ["In cell 1, some interpolated modes away from Γ are imaginary, and are left out."]}}, "minimum_thermal_conductivity": {"method": "Cahill and Pohl's formula, for comparison, with the speeds of sound from Voigt's averages of VASP's r²SCAN+rVV10 elastic constants. For those a learned potential proposed how the ions follow a strain.", "known_error": "For about 75 oxides and nitrides, the value at 300 K was a median 1.0 times the measured one, and 0.7 to 1.6 for eight in ten. Such cells' Young's moduli average about a fifth under the measured ones, so the speeds are probably a tenth low.", "longitudinal_and_transverse_speeds_km_per_s": [5.21, 2.71], "at_300_k_w_per_m_k": 0.96, "at_high_temperature_w_per_m_k": 1.1}, "thermodynamics": {"method": "Our harmonic sums over the same r²SCAN+rVV10 modes of our DFT code, at constant volume.", "known_error": "They weren't checked against measurements. They leave out anharmonicity, expansion, the glass transition and the configurational entropy.", "heat_capacity_j_per_g_k": {"100 K": 0.171, "150 K": 0.261, "200 K": 0.332, "250 K": 0.383, "300 K": 0.42, "400 K": 0.467, "500 K": 0.493, "600 K": 0.509}, "vibrational_entropy_at_300_k_j_per_k_and_mole_of_atoms": 20.0, "zero_point_energy_mev_per_atom": 66.7}, "vibrations": {"method": "Our sums over the same harmonic r²SCAN+rVV10 modes and Allen–Feldman diffusivities of our DFT code, with the cells pooled. A participation ratio is 1 where all atoms share a mode's energy equally.", "known_error": "They weren't checked against measurements. In four cells of various glasses, VASP's wavenumbers agreed within about 5 cm⁻¹ (root mean square). So small a cell describes the lowest band poorly, and overstates a localised mode's participation ratio.", "columns": ["per cent of the modes", "their mean diffusivity in mm²/s", "per cent of the conductivity at 300 K", "their mean participation ratio at Γ", "per cent of the infrared intensity at Γ, by the Born charges of every cell"], "by_wavenumber_per_cm": {"0 to 50": [2.1, 0.683, 5.1, 0.08, 0.2], "50 to 100": [7.3, 0.409, 10.6, 0.17, 1.2], "100 to 150": [8.2, 0.424, 12.1, 0.33, 1.9], "150 to 200": [8.7, 0.409, 12.0, 0.37, 4.1], "200 to 250": [9.1, 0.387, 11.5, 0.42, 7.1], "250 to 300": [8.8, 0.358, 9.9, 0.44, 10.1], "300 to 350": [8.5, 0.33, 8.3, 0.44, 12.2], "350 to 400": [7.7, 0.327, 7.0, 0.41, 11.7], "400 to 450": [7.3, 0.309, 5.8, 0.39, 13.1], "450 to 500": [7.2, 0.288, 4.9, 0.35, 10.5], "500 to 550": [6.0, 0.291, 3.8, 0.32, 8.7], "550 to 600": [4.8, 0.297, 2.8, 0.3, 5.8], "600 to 650": [3.8, 0.319, 2.2, 0.3, 5.0], "650 to 700": [3.1, 0.3, 1.5, 0.29, 3.0], "700 to 750": [3.0, 0.3, 1.3, 0.25, 1.9], "750 to 800": [2.6, 0.243, 0.8, 0.18, 1.7], "800 to 850": [1.4, 0.166, 0.3, 0.09, 1.1], "850 to 900": [0.4, 0.083, 0.0, 0.06, 0.6]}}, "dielectric_response": {"method": "Perturbation theory in r²SCAN+rVV10 by our DFT code, on a shifted 2×2×2 mesh, with the ions' part from the harmonic modes at Γ. One soft mode can dominate that part in a cell, so these are medians over every cell.", "known_error": "These weren't themselves checked against measurements. In 356 oxide cells both constants were a median 2% above those of a method in VASP, whose static constant erred by about 25% against measured oxides. That one was 1.6 to 1.8 times too high for five of nine films with much La or Zr, and only 0.4 to 0.6 of the four highest measured constants, those of Nb₂O₅, SrTa₂O₆, LaLuO₃ and a bismuth borate.", "electronic_dielectric_constant": 5.11, "static_dielectric_constant": 26.2, "mean_born_charges_e": {"Bi": 4.43, "O": -2.62, "Ti": 4.8, "Zr": 5.3}}, "run_times": ["r²SCAN+rVV10 relaxation, perturbation theory with a field and Allen–Feldman sums in our DFT code, 6 runs (96 to 101 atoms): 505 to 802 s each on 16 vCPUs (AMD EPYC, Intel Xeon)."]}